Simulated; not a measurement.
{"formula": "Ag2(NH3)4SO4", "space_group": "P-42_1c", "property": "piezoelectric response", "method": {"name": "r²SCAN+rVV10, from the Berry phases and stresses of strained cells, the Born charges and the vibrations at Γ, at 0 K, with the response to a field in r²SCAN", "program": "dft", "known_error": "In our tests of r²SCAN on three crystals like wurtzite, d₃₃ was 2 to 20% from the measured one, and a soft crystal's coefficients, or those whose electrons' and atoms' parts largely cancel, can be much further off."}, "notes": ["The H nuclei's zero-point motion is left out, and can change the response greatly where a hydrogen bond is short or a group of atoms turns easily.", "The coefficients are the independent ones of one domain, in Voigt's notation, with x along a and y in the plane of a and b. e is for a held strain, and d for a free crystal. Both change sign in the inverted crystal.", "The remaining notes are on the crystal's structure and ground state.", "r²SCAN+rVV10 puts Cu's and Ag's filled d levels too high, so such a compound's gap is typically 0.6 to 1.1 eV too narrow, and can close."], "caution": "Some of these results are doubtful; see the notes after them.", "values": {"largest_longitudinal_e_C_per_m2": 0.04, "largest_longitudinal_d_pC_per_N": 1.8, "largest_shear_d_pC_per_N": 3.3, "size_of_hydrostatic_d_pC_per_N": 0.0, "largest_longitudinal_g_mV_m_per_N": 38.2, "largest_thickness_coupling_k2_percent": 0.1, "largest_shear_thickness_coupling_k2_percent": 0.2, "largest_clamped_film_e31f_C_per_m2": 0.05, "largest_harvesting_figure_GPa": 0.04, "e_C_per_m2": {"e14": 0.03, "e36": 0.04}, "d_pC_per_N": {"d14": 3.3, "d36": 2.9}, "elastic_constants_GPa": {"C11": 40.7, "C12": 22.4, "C13": 26.3, "C33": 58.7, "C44": 10.2, "C66": 13.1}}, "measured": ["Measured: C11 34.09 GPa (single crystal, 293 K).", "Measured: C12 18.96 GPa (single crystal, 293 K).", "Measured: C13 18.3 GPa (single crystal, 293 K).", "Measured: C33 42.57 GPa (single crystal, 293 K).", "Measured: C44 7.9 GPa (single crystal, 293 K).", "Measured: C66 11.6 GPa (single crystal, 293 K)."], "structure": {"cell": {"a": 8.359, "c": 6.253}, "sites": [["Ag", "4d", 0, 0.5, 0.0097], ["O", "8e", 0.0595, 0.1327, 0.1361], ["N", "8e", 0.1129, 0.7256, 0.4924], ["H", "8e", 0.0659, 0.7869, 0.3653], ["H", "8e", 0.1021, 0.7952, 0.626], ["H", "8e", 0.2322, 0.7072, 0.4645], ["S", "2a", 0, 0, 0]], "relaxed_in": "r²SCAN+rVV10", "starting_structure": "a measured one from the Crystallography Open Database"}, "ground_state": {"method": "r²SCAN+rVV10", "program": "dft", "energy_above_hull_meV_per_atom": 43, "magnetic_order": "none"}, "notes_on_the_results": {"notes": ["The longitudinal e is largest in size along (x, y, z) = (0.58, 0.58, 0.58), at +0.04 C/m². Of that, −0.14 comes from the electrons with the atoms held, and +0.18 from the atoms' shifts, to which the vibration at 1083 cm⁻¹ (54% O and 44% S, by kinetic energy) gives +0.12.", "A plate's most nearly longitudinal thickness vibration has a coupling k² of up to 0.1%, with the plate's normal along (x, y, z) = (0.59, 0.59, 0.55). Along it, the static permittivity with the cell held is 5.4, and the stiffness against stretching is 47 GPa. A shear thickness vibration's k² is up to 0.2%, with the normal along (x, y, z) = (0.68, 0.00, 0.73). Its motion is along (x, y, z) = (0.00, 1.00, 0.00), with an e of 0.04 C/m² in size and a stiffness at zero field of 11.5 GPa. The static permittivity along that normal is 5.3.", "In a film that its substrate holds in the plane, the transverse coefficient e₃₁,f, which is the charge on its faces for a stretch in the plane, is up to 0.05 C/m² in size, with the film's normal along (x, y, z) = (0.55, 0.71, 0.44). The harvesting figure e₃₁,f²/ε is under 0.1 GPa.", "In size, the largest longitudinal d is 1.8 pC/N, along (x, y, z) = (0.58, 0.58, 0.58). The largest voltage coefficient g of a plate with electrodes on its faces, which is d over the free crystal's permittivity, both along its normal, is 38.2 mV m/N, along (x, y, z) = (0.57, 0.57, 0.59). The largest shear coefficient of any cut is 3.3 pC/N in size, with the field along a, and the shear in the plane normal to the field. The crystal isn't polar, so an equal pressure on all sides gives no polarisation.", "No total e here reaches 0.1 C/m², and two programs' values can differ by 0.02 C/m², so e and the figures that follow from it are rough.", "Without the outer atoms of its molecular groups or complex anions, the crystal is within 0.2 Å of having an inversion centre. So the effect rests on the orientation that those have here."]}, "run_times": {"this_property": ["r²SCAN+rVV10 finite-difference Γ-point phonons with their ground state (46 atoms, 24 k-points): 4.3 min on 16 vCPUs (Intel Xeon).", "r²SCAN DFPT permittivity and Born charges with their ground state (46 atoms, 24 k-points, further k-points of its own for the field's response): 26 s on 16 vCPUs (AMD EPYC).", "r²SCAN+rVV10 single point with Berry-phase polarisation (46 atoms, 36 k-points): 29 s on 4 vCPUs (Intel Xeon).", "r²SCAN+rVV10 single point with Berry-phase polarisation, 4 runs (46 atoms, 36 k-points): 12 to 23 s each on 16 vCPUs (Intel Xeon), summing to 62 s.", "Together these used 94 vCPU-minutes."]}}